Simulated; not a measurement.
{"material": "amorphous SiO₂/largely crystalline HfO₂ with an oxide layer of 75% V and 25% W", "family": "dipole layers between amorphous silica and largely crystalline hafnia", "design": {"dopant": "W", "codopant": "V", "share": 75}, "added_cations_1e14_per_cm2": {"V": 5.44, "W": 1.81}, "method": "Learned potentials made this structure. NEP89 quenched the two films, and PET-MAD relaxed them, and then, with every mass set to 25 u, melted the middle of the stack at 5000 K, held it at 3200 K for 4.5 ps, cooled it to 1400 K in 9 ps and then to 100 K, and relaxed it. r²SCAN at 500 eV (PAW, Γ point, dipole correction) then relaxed it for up to 12 steps, towards 0.12 eV/Å. Atoms tagged 0 stayed where the potentials put them, and those tagged 2 moved as one body. The undoped stacks' and crystalline oxides' values were calculated beforehand in the DFT code, with the same PAW files. A threshold shift is the vacuum step of a blank, which is the same stack with a layer of HfO₂, less this stack's.", "check_against_measurements": "This method missed its check: for six elements, differences between mean shifts were 0.32 V off, where 0.25 was allowed and predicting no change gives 0.44. That supports a large change's direction, and not its size. The other quantities are unchecked. No measured shift was compared for V. No measured shift was compared for W.", "limits": "There is no silicon channel, gate metal or fixed charge, and the layer was put at the interface by hand. The potentials have no explicit long-range electrostatics. PET-MAD's energies favour large dipoles more than r²SCAN's do, so it probably exaggerates differences between layers. The slab's free faces can set its gap. The melt's height is fixed by an assumed volume for each oxide, which the added thickness mostly repeats.", "note": "This is one small glass. Its step scatters from glass to glass by 0.6 to 1.2 V, depending on the layer, so only the mean of many is a prediction. A state's shares are as the DFT code divides it among the atoms, and another division would give other shares.", "zero_of_the_shifts": "The blank only adds HfO₂ to HfO₂, which should shift nothing, yet its vacuum step lies 0.26 ± 0.05 V from that of the stack with no layer, for an unknown cause. So the zero of these shifts is unsure by about that much, and those from the blank were mostly more negative than the measured ones. This layer's mean shift is negative from the blank and positive from the stack with no layer, so the calculation doesn't show which way it moves a threshold.", "threshold_shift_of_all_cells_V": {"mean": -0.19, "standard_error": 0.072, "cells": 119, "mean_from_the_stack_with_no_layer": 0.081}, "r2SCAN": {"vacuum_step_hafnia_less_silica_eV": -0.624, "slab_gap_eV": 1.462, "highest_filled_state_shares": {"Si": 0.0, "O": 0.95, "Hf": 0.05, "V": 0.0, "W": 0.0}, "lowest_empty_state_shares": {"Si": 0.0, "O": 0.24, "Hf": 0.02, "V": 0.74, "W": 0.01}, "threshold_shift_V": -0.977, "largest_force_left_eV_per_angstrom": 0.029, "dopants": {"V": {"effective_coordination_number": 3.82, "oxygen_bond_angstrom": 1.714, "share_of_its_oxygens_on_Si": 0.26, "share_of_its_oxygens_on_Hf": 0.43}, "W": {"effective_coordination_number": 4.18, "oxygen_bond_angstrom": 1.814, "share_of_its_oxygens_on_Si": 0.0, "share_of_its_oxygens_on_Hf": 0.5}}, "Si_O_Si_bridges": 45, "oxygens_on_one_Si": 6, "O_O_bonds": 0}, "structure_from_the_learned_potentials": {"cell_angstrom": [10.5, 10.5, 30.0], "elements": "Si Si Si Si O Si O O O O O O O O Si O Si O O O O Si Si O Si O Si Si O Si O Si O O Si O O Si Si O Si O O O Si O Si O O O O O O O O Si O O O Si O O O O O O Si O O O Si O O O O Hf Hf Hf O O Hf O Hf O Hf O O Hf O O Hf Hf O O Hf Hf O O Hf Hf O O O O Hf O O Hf O Hf O O Hf O O O O O O O Hf O O O O Hf Hf O O O O O Hf Hf O O O O O O O O Hf Hf O V W O O O O O V O O O W O O O V O V O O O O O V O O O V", "tags": "10110101010010101001100110010000001010010001110011011111001011010101111012222222211112211112212111111122111221212121221211121121221112221212222211111111111111111111111111111", "positions_angstrom": [[6.032, 9.081, 11.205], [0.029, 0.477, 6.185], [3.763, 3.258, 12.15], [1.318, 1.073, 9.812], [0.359, 4.674, 5.545], [9.437, 2.711, 11.037], [9.82, 3.483, 7.568], [8.858, 1.386, 11.757], [0.684, 6.24, 7.755], [5.4, 7.183, 17.004], [0.181, 1.954, 5.533], [3.672, 9.9, 7.837], [0.597, 5.451, 10.316], [10.15, 7.222, 5.556], [4.323, 4.101, 9.404], [7.643, 7.976, 5.634], [10.265, 6.249, 9.142], [6.54, 6.491, 7.432], [8.519, 3.264, 5.265], [5.29, 10.062, 10.087], [2.364, 0.746, 11.015], [5.299, 6.483, 8.444], [2.772, 0.63, 7.235], [0.763, 1.123, 13.032], [8.405, 10.401, 11.386], [7.267, 3.893, 7.487], [9.726, 9.904, 8.706], [2.102, 5.336, 10.906], [4.418, 3.445, 7.936], [9.18, 8.419, 6.061], [9.658, 9.838, 5.385], [4.358, 3.107, 6.366], [4.987, 6.878, 5.354], [2.139, 1.494, 8.463], [8.92, 5.052, 13.141], [1.559, 10.446, 6.393], [4.799, 8.32, 11.974], [0.732, 6.16, 6.125], [6.57, 6.749, 5.844], [5.126, 7.94, 9.022], [3.713, 6.039, 6.016], [9.44, 8.628, 7.68], [3.912, 6.239, 7.62], [4.388, 3.048, 10.647], [4.203, 9.247, 9.205], [2.598, 6.716, 11.629], [8.556, 4.02, 8.442], [9.779, 0.637, 7.629], [5.833, 3.037, 15.575], [9.774, 7.564, 10.007], [2.232, 6.563, 5.624], [0.35, 2.278, 10.321], [5.466, 5.274, 9.515], [9.231, 9.12, 11.993], [8.455, 3.197, 9.827], [8.753, 7.708, 11.297], [7.074, 5.351, 5.194], [8.817, 5.601, 8.765], [9.473, 3.869, 12.169], [9.993, 3.36, 5.956], [2.415, 4.182, 12.024], [3.398, 1.942, 13.023], [3.708, 4.437, 5.668], [0.597, 10.129, 9.539], [3.584, 1.677, 6.277], [3.482, 7.904, 15.27], [7.146, 3.866, 5.862], [2.927, 4.89, 9.601], [2.959, 8.794, 10.144], [8.506, 10.197, 9.747], [3.194, 8.22, 11.646], [5.812, 2.971, 5.632], [0.629, 0.262, 21.181], [0.703, 6.673, 24.753], [7.706, 6.673, 24.746], [4.206, 0.054, 23.276], [5.955, 2.719, 24.376], [7.705, 0.056, 23.277], [5.955, 4.189, 22.983], [9.458, 6.718, 22.791], [9.454, 2.718, 24.383], [4.323, 0.314, 21.094], [5.647, 1.618, 17.162], [8.205, 8.353, 17.816], [10.349, 8.929, 17.987], [5.957, 6.717, 22.79], [9.456, 4.19, 22.992], [4.314, 4.256, 19.508], [7.564, 7.342, 15.278], [2.043, 5.81, 15.864], [9.352, 1.224, 20.631], [7.706, 5.304, 23.273], [7.701, 3.866, 24.804], [0.736, 5.732, 21.216], [0.706, 5.306, 23.279], [7.72, 4.227, 19.002], [4.103, 5.87, 20.905], [9.369, 5.2, 19.138], [2.263, 6.719, 20.349], [2.444, 10.489, 20.396], [10.168, 0.371, 16.589], [4.959, 5.555, 15.059], [2.452, 1.47, 22.794], [2.454, 9.442, 22.992], [1.92, 0.674, 16.768], [9.261, 10.307, 19.141], [1.524, 10.249, 18.523], [0.703, 0.056, 23.279], [5.957, 1.466, 22.793], [6.124, 6.78, 20.716], [2.452, 6.72, 22.795], [9.103, 2.357, 14.834], [4.205, 5.305, 23.275], [2.679, 2.005, 19.471], [4.207, 6.671, 24.749], [10.245, 7.131, 16.609], [9.454, 9.441, 22.987], [4.206, 3.864, 24.802], [2.682, 8.573, 20.489], [5.956, 9.438, 22.986], [5.888, 1.616, 20.614], [7.564, 0.179, 21.117], [2.228, 4.6, 19.308], [0.705, 1.424, 24.754], [1.418, 9.046, 16.383], [9.465, 6.495, 20.608], [2.455, 2.718, 24.379], [7.807, 2.612, 20.319], [7.704, 9.115, 24.804], [0.702, 9.116, 24.804], [0.28, 7.686, 19.449], [7.956, 7.893, 20.657], [7.305, 9.375, 19.411], [2.454, 7.969, 24.38], [4.206, 9.113, 24.803], [0.706, 3.866, 24.806], [3.845, 0.971, 16.966], [7.706, 1.424, 24.753], [6.013, 5.37, 19.284], [4.204, 1.422, 24.748], [2.455, 4.191, 22.99], [9.455, 1.469, 22.797], [5.956, 7.967, 24.376], [9.454, 7.968, 24.377], [9.997, 5.281, 14.371], [7.244, 7.077, 16.805], [3.795, 6.32, 16.744], [1.291, 2.57, 17.283], [7.58, 5.471, 17.163], [8.861, 6.427, 12.271], [2.415, 0.101, 14.761], [2.447, 9.156, 12.784], [5.859, 4.309, 14.445], [4.085, 4.692, 17.347], [2.987, 6.917, 18.215], [7.222, 0.658, 16.163], [8.791, 1.547, 16.296], [6.893, 10.225, 11.973], [4.971, 3.92, 12.998], [7.719, 5.395, 21.134], [2.166, 8.804, 14.836], [8.384, 2.75, 17.572], [0.489, 6.365, 15.337], [0.908, 7.648, 14.245], [6.173, 0.476, 18.804], [5.661, 8.303, 19.617], [7.175, 7.931, 10.865], [4.67, 3.121, 21.008], [1.471, 3.045, 18.953], [5.685, 2.926, 18.657], [0.057, 2.669, 19.797], [7.47, 4.718, 13.811], [2.227, 0.624, 12.784]]}, "structure_after_r2SCAN": {"cell_angstrom": [10.5, 10.5, 30.0], "elements": "Si Si Si Si O Si O O O O O O O O Si O Si O O O O Si Si O Si O Si Si O Si O Si O O Si O O Si Si O Si O O O Si O Si O O O O O O O O Si O O O Si O O O O O O Si O O O Si O O O O Hf Hf Hf O O Hf O Hf O Hf O O Hf O O Hf Hf O O Hf Hf O O Hf Hf O O O O Hf O O Hf O Hf O O Hf O O O O O O O Hf O O O O Hf Hf O O O O O Hf Hf O O O O O O O O Hf Hf O V W O O O O O V O O O W O O O V O V O O O O O V O O O V", "tags": "10110101010010101001100110010000001010010001110011011111001011010101111012222222211112211112212111111122111221212121221211121121221112221212222211111111111111111111111111111", "positions_angstrom": [[6.073, 9.062, 11.193], [0.029, 0.477, 6.185], [3.819, 3.276, 12.093], [1.337, 1.045, 9.805], [0.359, 4.674, 5.545], [9.466, 2.698, 11.008], [9.82, 3.483, 7.568], [8.861, 1.401, 11.758], [0.684, 6.24, 7.755], [5.673, 7.259, 16.763], [0.181, 1.954, 5.533], [3.672, 9.9, 7.837], [0.611, 5.458, 10.304], [10.15, 7.222, 5.556], [4.321, 4.106, 9.386], [7.643, 7.976, 5.634], [10.272, 6.248, 9.136], [6.54, 6.491, 7.432], [8.519, 3.264, 5.265], [5.322, 10.053, 10.087], [2.435, 0.738, 10.959], [5.299, 6.483, 8.444], [2.772, 0.63, 7.235], [0.854, 1.193, 12.974], [8.422, 10.412, 11.388], [7.267, 3.893, 7.487], [9.726, 9.904, 8.706], [2.116, 5.337, 10.89], [4.418, 3.445, 7.936], [9.18, 8.419, 6.061], [9.658, 9.838, 5.385], [4.358, 3.107, 6.366], [4.987, 6.878, 5.354], [2.139, 1.494, 8.463], [9.096, 5.068, 13.068], [1.559, 10.446, 6.393], [4.839, 8.274, 11.926], [0.732, 6.16, 6.125], [6.57, 6.749, 5.844], [5.172, 7.954, 8.993], [3.713, 6.039, 6.016], [9.44, 8.628, 7.68], [3.912, 6.239, 7.62], [4.388, 3.017, 10.583], [4.239, 9.249, 9.19], [2.617, 6.711, 11.615], [8.556, 4.02, 8.442], [9.779, 0.637, 7.629], [6.0, 3.117, 15.39], [9.81, 7.591, 9.971], [2.232, 6.563, 5.624], [0.361, 2.24, 10.294], [5.459, 5.282, 9.52], [9.28, 9.146, 11.977], [8.459, 3.184, 9.817], [8.819, 7.732, 11.28], [7.074, 5.351, 5.194], [8.817, 5.601, 8.765], [9.605, 3.885, 12.085], [9.993, 3.36, 5.956], [2.46, 4.186, 12.0], [3.496, 1.965, 12.972], [3.708, 4.437, 5.668], [0.605, 10.109, 9.53], [3.584, 1.677, 6.277], [3.703, 7.962, 15.079], [7.146, 3.866, 5.862], [2.926, 4.891, 9.578], [2.991, 8.757, 10.095], [8.512, 10.215, 9.747], [3.233, 8.201, 11.597], [5.812, 2.971, 5.632], [0.861, 0.325, 20.921], [0.95, 6.754, 24.488], [7.953, 6.754, 24.481], [4.453, 0.135, 23.01], [6.202, 2.8, 24.111], [7.952, 0.137, 23.012], [6.202, 4.27, 22.718], [9.705, 6.799, 22.525], [9.702, 2.799, 24.117], [4.583, 0.392, 20.832], [5.897, 1.653, 16.943], [8.44, 8.413, 17.552], [10.584, 8.993, 17.779], [6.204, 6.798, 22.525], [9.703, 4.27, 22.726], [4.556, 4.323, 19.259], [7.839, 7.381, 15.015], [2.301, 5.818, 15.67], [9.605, 1.295, 20.376], [7.953, 5.385, 23.008], [7.948, 3.947, 24.538], [0.98, 5.79, 20.953], [0.953, 5.387, 23.013], [7.962, 4.298, 18.772], [4.356, 5.944, 20.654], [9.611, 5.274, 18.862], [2.519, 6.805, 20.146], [2.694, 10.578, 20.174], [10.438, 0.452, 16.33], [5.164, 5.648, 14.847], [2.699, 1.551, 22.528], [2.701, 9.523, 22.727], [2.153, 0.77, 16.604], [9.494, 10.399, 18.866], [1.758, 10.334, 18.321], [0.95, 0.137, 23.013], [6.204, 1.547, 22.528], [6.369, 6.85, 20.451], [2.699, 6.801, 22.53], [9.323, 2.479, 14.639], [4.452, 5.386, 23.009], [2.926, 2.103, 19.203], [4.454, 6.752, 24.483], [10.51, 7.114, 16.487], [9.701, 9.522, 22.722], [4.453, 3.945, 24.536], [2.916, 8.663, 20.232], [6.203, 9.519, 22.721], [6.14, 1.698, 20.365], [7.819, 0.244, 20.856], [2.463, 4.692, 19.05], [0.952, 1.505, 24.488], [1.64, 9.058, 16.254], [9.718, 6.555, 20.346], [2.702, 2.799, 24.113], [8.055, 2.683, 20.079], [7.951, 9.196, 24.538], [0.949, 9.197, 24.539], [0.522, 7.774, 19.236], [8.205, 7.955, 20.389], [7.553, 9.44, 19.168], [2.701, 8.05, 24.115], [4.453, 9.194, 24.537], [0.952, 3.947, 24.541], [4.09, 1.031, 16.747], [7.952, 1.504, 24.487], [6.252, 5.442, 19.021], [4.452, 1.503, 24.482], [2.702, 4.272, 22.724], [9.702, 1.55, 22.531], [6.203, 8.048, 24.111], [9.701, 8.048, 24.111], [10.203, 5.274, 14.259], [7.506, 7.128, 16.544], [4.057, 6.4, 16.531], [1.521, 2.669, 17.033], [7.819, 5.52, 16.896], [8.998, 6.448, 12.222], [2.581, 0.134, 14.623], [2.512, 9.188, 12.694], [6.012, 4.362, 14.255], [4.333, 4.761, 17.114], [3.268, 7.008, 18.0], [7.466, 0.722, 15.904], [9.034, 1.61, 16.07], [6.92, 10.201, 11.983], [5.072, 3.967, 12.845], [7.964, 5.458, 20.86], [2.348, 8.83, 14.703], [8.635, 2.784, 17.37], [0.725, 6.345, 15.215], [1.1, 7.659, 14.141], [6.418, 0.536, 18.566], [5.907, 8.373, 19.359], [7.234, 7.928, 10.861], [4.917, 3.2, 20.756], [1.709, 3.146, 18.7], [5.928, 2.991, 18.409], [0.308, 2.755, 19.558], [7.637, 4.725, 13.688], [2.31, 0.664, 12.735]]}, "run_times": ["melt and quench of 2 cells with the learned potential PET-MAD, 64 runs (173 atoms): 3,516 to 6,441 s each on 4 vCPUs (AMD EPYC).", "r²SCAN relaxation, 128 runs (173 atoms): 107 to 1,546 s each on 16 vCPUs (AMD EPYC, Intel Xeon).", "HSE06 single point, 4 runs (173 atoms): 647 to 3,188 s each on 16 vCPUs (AMD EPYC, Intel Xeon)."]}